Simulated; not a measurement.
{"formula": "PbS", "space_group": "Fm-3m", "property": "self-trapping of a carrier as a small polaron", "of": {"carrier": "hole"}, "method": {"name": "r²SCAN+rVV10 supercell at one k-point, searched from several distortions in PBEsol, with the carrier's self-interaction avoided by taking its energy from an orbital of the distorted, neutral cell and its forces from a run with a twentieth of it", "program": "VASP 6.6.1, with our DFT code for the permittivities", "known_error": "In 34 cases in oxides and halides, of which only three were free holes, it agreed with measurement on whether a carrier traps itself."}, "notes": ["A starting distortion around a single atom was calculated for S and Pb.", "The values leave out spin–orbit coupling.", "The remaining notes are on the crystal's structure and ground state.", "The ground state's two gaps alone don't show whether spin–orbit coupling has inverted the bands.", "Without spin–orbit coupling, the gap in r²SCAN+rVV10 of a compound of Pb, Bi or Po can be far wider than the real one, as it is in PbTe and Bi₂Te₃.", "With spin–orbit coupling a gap in r²SCAN+rVV10 is usually too narrow, unless the bands are inverted, so it needn't be nearer the real one than the gap without."], "structure": {"cell": {"a": 5.941}, "sites": [["Pb", "4a", 0, 0, 0], ["S", "4b", 0.5, 0.5, 0.5]], "relaxed_in": "r²SCAN+rVV10", "starting_structure": "a measured one from the Crystallography Open Database"}, "values": {"trapping_energy_eV": 0.0}, "ground_state": {"method": "r²SCAN+rVV10", "program": "our DFT code", "energy_above_hull_meV_per_atom": 0, "magnetic_order": "none"}, "notes_on_the_results": {"notes": ["The supercell has 54 atoms, and its images lie 12.6 Å apart. In that cell, at one mean-value k-point, away from Γ, VASP relaxed two starting distortions with PBEsol, in which none bound the hole, and then the likeliest of them with r²SCAN+rVV10. In r²SCAN+rVV10, at that k-point, the undistorted cell's highest filled orbital is 59% on S and 41% on Pb, counting only what lies within spheres about the atoms.", "No self-trapped hole was found. From the likeliest starting structure it spread too far to count as localised in both functionals, even when the forces that it exerts on the atoms were artificially increased. So the trapping energy is given as 0. A large polaron, wider than the cell, isn't ruled out."]}, "run_times": {"this_property": ["Our DFT code, r²SCAN single point, 2 runs (2 atoms): 3 s (6×6×6 k-mesh) and 3 s (9×9×9 k-mesh) on 4 vCPUs.", "Our DFT code, r²SCAN single point with band energies, 2 runs (2 atoms, 432 k-points): 2 s (bands at 12 k-points) and 4 s (bands at 97 k-points) on 4 vCPUs (AMD EPYC 9R45).", "Our DFT code, r²SCAN DFPT Γ-point phonons, permittivity and Born charges with their ground state (2 atoms, 9×9×9 k-mesh, 9×9×9 k-mesh for the density and further k-points of its own for the field's response): 24 s on 4 vCPUs (AMD EPYC).", "Our DFT code, r²SCAN DFPT Γ-point phonons with their ground state (2 atoms, 14×14×14 k-mesh): 8 s on 16 vCPUs (AMD EPYC)."]}}